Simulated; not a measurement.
{"formula": "Sr2Pd3Au4", "space_group": "Fmmm", "property": "orbital make-up of the electronic states", "method": {"name": "r²SCAN, with Löwdin's projections of the states", "program": "our DFT code", "known_error": "In our tests on 61 crystals, our DFT code and VASP agreed within 0.05 eV on a centre and 1 point on a share nine times in ten, but another choice of orbitals often changes a share by 10 to 60% of itself, and typically moves a centre by 0.1 eV, or by 0.3 for an early metal's d and 0.7 for a metal's p."}, "notes": ["Our DFT code projects the states on free atoms' orbitals, made orthogonal by Löwdin's method, and our own script averages over energy, so counts and shares are approximate.", "A shell's centre is the mean energy of the middle 80% of its filled states, over all its element's atoms, and its marks are the means around their 10% and 90% points. Its count includes its share of the bonds, so a formally empty shell has one too.", "Energies are from the Fermi level, and states are counted down to −12 eV. A shell may have gaps between its marks, so its centre is a mean and needn't be a level. Weight in a distant band can pull a mark far out, and the centre too.", "Densities of states are of both spins, and are converged to about 5%, except beside narrow peaks and in dips. Those at the Fermi level are averaged over about 0.1 eV, so beside a steep edge they take in its tail.", "The rest of the states lies in shells that aren't named, such as most elements' outer s, or in no orbital, as between the atoms. Most metals' empty p shells aren't projected on, so their neighbours' counts and shares take in part of that weight.", "The empty d shell of Sr is projected on for the shares, and not for the counts.", "The d shell of Sr is wide enough to take in part of the neighbours' states, so its weight at the Fermi level can be too high.", "These states are calculated without spin–orbit coupling, which would split Au 5d."], "values": {"filled_shells": {"Pd 4d": {"electrons_per_atom": 9.5, "centre_eV": -2.38, "lower_mark_eV": -4.6, "upper_mark_eV": -0.9}, "Au 5d": {"electrons_per_atom": 9.8, "centre_eV": -4.15, "lower_mark_eV": -5.3, "upper_mark_eV": -2.5}}, "states_at_the_fermi_level_per_eV_per_atom": 0.3, "mean_states_per_eV_per_atom_in_ranges_from_the_fermi_level": {"−1.5 to 0 eV": 0.76, "−0.3 to 0 eV": 0.31, "0 to 0.3 eV": 0.26, "0 to 1.5 eV": 0.29}, "shares_at_the_fermi_level_percent": {"Pd 4d": 37, "Sr 4d": 16, "Au 5d": 8, "the rest": 38}, "states_at_the_fermi_level_per_eV_per_atom_of_its_element": {"Sr 4d": 0.22, "Pd 4d": 0.34, "Au 5d": 0.058}}, "structure": {"cell": {"a": 5.527, "b": 9.529, "c": 13.846}, "sites": [["Sr", "8i", 0, 0, 0.3688], ["Pd", "4a", 0, 0, 0], ["Pd", "8e", 0.25, 0.25, 0], ["Au", "16m", 0, 0.1682, 0.1668]], "relaxed_in": "r²SCAN", "starting_structure": "a calculated one from the Alexandria database"}, "ground_state": {"method": "r²SCAN", "program": "our DFT code", "energy_above_hull_meV_per_atom": 15, "magnetic_order": "none"}, "notes_on_the_results": {"notes": ["Within 1.5 eV of the Fermi level the density of states, per eV and atom and averaged over about 0.1 eV, is highest (1.58) at −0.95 eV. Within 1.5 eV of the Fermi level it is lowest (0.23) at +0.30 eV."]}, "run_times": {"this_property": ["Our DFT code, r²SCAN single point with density of states, 2 runs (9 atoms, 8×8×8 k-mesh, 15×15×15 k-mesh for the density of states): 42 to 49 s each on 16 vCPUs (AMD EPYC).", "Of these, the runs added for the analysis of the shells (methods run: r²SCAN) used 13 vCPU-minutes.", "Of these, the runs added for the analysis of the Fermi level (methods run: r²SCAN) used 11 vCPU-minutes.", "A calculation may also rest on runs that weren't added for it."]}}